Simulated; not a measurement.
{"formula": "Ba3MnTa2O9", "space_group": "P-3m1", "property": "band gap and magnetic moments under pressure", "method": {"name": "r²SCAN+U (U = 1.7 eV on Mn), from cells of slightly less and more volume with the shape and atoms relaxed, at 0 K", "program": "dft", "known_error": "In our tests of r²SCAN on nine mostly stiff crystals without moments, the gap's dE/d ln V was on average 1.0 eV from the measured one and its dE/dP 7 meV per GPa, though a soft crystal's error per GPa can be many times that, and those tests say nothing of a magnet's slopes."}, "notes": ["The slopes leave out spin–orbit coupling, which can change them.", "The remaining notes are on the crystal's structure and ground state.", "In our tests on oxides of divalent Mn or Ni, the gap in r²SCAN with a U was mostly too narrow, by up to 1.8 eV.", "r²SCAN+U can choose the wrong magnetic order, or give one to a crystal that really has none."], "structure": {"cell": {"a": 5.827, "c": 7.175}, "sites": [["Ba", "1a", 0, 0, 0], ["Ba", "2d", "1/3", "2/3", 0.3375], ["Mn", "1b", 0, 0, 0.5], ["Ta", "2d", "1/3", "2/3", 0.8272], ["O", "3e", 0.5, 0, 0], ["O", "6i", 0.1741, 0.8259, 0.68]], "relaxed_in": "r²SCAN+U (U = 1.7 eV on Mn)", "starting_structure": "a calculated one from the Materials Project"}, "values": {"gap_slope_with_pressure_meV_per_GPa": -60.9, "gap_slope_with_log_volume_eV": 8.96, "least_direct_gap_slope_with_log_volume_eV": 8.97, "log_moment_slope_with_log_volume": 0.06, "hydrostatic_bulk_modulus_GPa": 147}, "ground_state": {"method": "r²SCAN+U", "program": "dft", "energy_above_hull_meV_per_atom": 0, "band_gap_eV": 2.6, "band_gap_with_spin_orbit_eV": 2.52, "magnetic_order": "antiferromagnetic"}, "notes_on_the_results": {"notes": ["With 2% less and more volume (steps of 0.02 in ln V), and the shape and atoms relaxed, in the same magnetic order, the pressure changes by +3.09 and −2.80 GPa, which is a bulk modulus of 147 GPa. Each 1% of volume changes a by 0.33% and c by 0.33%.", "The r²SCAN+U gap changes by −181 meV when squeezed and by +178 meV when stretched, so dE/d ln V is 8.96 eV and dE/dP is −60.9 meV per GPa.", "The least direct gap changes by −181 meV when squeezed and by +178 meV when stretched, so its dE/d ln V is 8.97 eV and its dE/dP is −61.0 meV per GPa.", "The integral of the spin density's size, which is 0.33 μB per atom, changes by −0.13% when squeezed and by +0.12% when stretched, so d ln m/d ln V is 0.06."]}, "run_times": {"this_property": ["r²SCAN+U relaxation in a fixed cell, 7 runs (30 atoms, 90 k-points, spin-polarised): from 36 s (3 steps) to 61 s (5 steps) on 16 vCPUs (AMD EPYC), summing to 5.5 min.", "r²SCAN+U single point with band energies, 3 runs (30 atoms, 90 k-points, bands at 34 k-points, spin-polarised): 34 to 47 s each on 16 vCPUs (AMD EPYC), summing to 2.0 min.", "Together these used 2.0 vCPU-hours."]}}